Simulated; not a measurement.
{"formula": "KNO2", "space_group": "Cm", "property": "Seebeck coefficient against doping and temperature", "of": {"carriers": "holes"}, "method": {"name": "Boltzmann equation at a constant relaxation time, on HSE06's bands with spin–orbit coupling, as our own script fitted them to its levels and r²SCAN's", "program": "The DFT code and BoltzTraP2 26.3.1", "known_error": "In our only tests with gaps over 1 eV in r²SCAN, on three oxides and TiCoSb, whose gaps reach 2.2 eV, it fell short of all 14 measured coefficients, typically by a third."}, "notes": ["BoltzTraP2 interpolated the bands from 234 k-points that symmetry leaves distinct, and misses further points near the edges by about 1 meV.", "Each mass is that of one parabolic band with as many holes and the same conductivity or Seebeck coefficient.", "The values without an axis are for grains of all orientations side by side. In so low a symmetry the axes are the conductivity's principal ones, which are found anew at each doping and temperature.", "While one sign of carrier conducts, the coefficient depends on how the relaxation time changes with energy, and not on its length. The second set of values has scattering in proportion to the density of states, which in doped crystals missed measurements by more, nearly always falling short, and sometimes had the wrong sign.", "Doping only moves the Fermi level in the static crystal's bands, which is crude at 10²¹ per cm³. Phonon drag and polarons are left out, and whether the crystal can be so doped or so heated isn't calculated.", "The remaining notes are on the crystal's structure and ground state.", "The gap in r²SCAN is typically 20 to 30% too narrow, by our tests."], "caution": "Some of these results are doubtful; see the notes after them.", "structure": {"cell": {"a": 6.912, "b": 5.713, "c": 4.098, "beta": 116.6}, "sites": [["K", "2a", 0, 0, 0], ["N", "2a", 0.479, 0, 0.4173], ["O", "4b", 0.0757, 0.3143, 0.566]], "relaxed_in": "r²SCAN", "starting_structure": "a calculated one from the Materials Project"}, "values": {"net_doping_per_cm3": [1e+18, 1e+19, 1e+20, 1e+21], "seebeck_coefficient_microvolt_per_K": {"300 K": [724, 526, 329, 147], "600 K": [809, 610, 412, 219], "900 K": [846, 647, 449, 252]}, "seebeck_coefficient_with_scattering_by_density_of_states_microvolt_per_K": {"300 K": [671, 473, 277, 97], "600 K": [756, 557, 360, 168], "900 K": [810, 612, 414, 219]}, "seebeck_coefficient_by_axis_microvolt_per_K": {"best conducting": {"300 K": [722, 523, 327, 145], "600 K": [806, 608, 410, 217], "900 K": [843, 645, 446, 249]}, "second": {"300 K": [722, 524, 328, 145], "600 K": [805, 607, 409, 215], "900 K": [843, 645, 446, 249]}, "third": {"300 K": [752, 554, 356, 169], "600 K": [835, 636, 438, 243], "900 K": [869, 671, 472, 275]}}, "conductivity_over_relaxation_time_1e18_per_ohm_m_s": {"300 K": [0.0069, 0.069, 0.68, 6.3], "600 K": [0.0051, 0.051, 0.51, 4.8], "900 K": [0.0038, 0.038, 0.38, 3.6]}, "conductivity_over_relaxation_time_by_axis_1e18_per_ohm_m_s": {"best conducting": {"300 K": [0.016, 0.16, 1.6, 14], "600 K": [0.012, 0.12, 1.1, 11], "900 K": [0.0086, 0.085, 0.85, 8.0]}, "second": {"300 K": [0.0033, 0.033, 0.33, 3.0], "600 K": [0.0024, 0.024, 0.24, 2.2], "900 K": [0.0018, 0.018, 0.18, 1.7]}, "third": {"300 K": [0.0015, 0.015, 0.15, 1.6], "600 K": [0.0014, 0.014, 0.14, 1.4], "900 K": [0.0012, 0.012, 0.12, 1.2]}}, "fermi_level_below_the_valence_band_top_eV": {"300 K": [-0.16, -0.1, -0.04, 0.04], "600 K": [-0.37, -0.26, -0.14, -0.01], "900 K": [-0.62, -0.44, -0.26, -0.07]}, "conductivity_mass_in_electron_masses": {"300 K": [4.1, 4.1, 4.1, 4.5], "600 K": [5.5, 5.5, 5.5, 5.9], "900 K": [7.3, 7.3, 7.4, 7.8]}, "seebeck_mass_in_electron_masses": {"300 K": [6.0, 6.0, 6.0, 5.9], "600 K": [5.7, 5.7, 5.7, 5.7], "900 K": [5.1, 5.1, 5.1, 5.0]}, "highest_power_factor_over_relaxation_time_1e10_W_per_m_K2_s": {"300 K": 14, "600 K": 23, "900 K": 23}, "doping_at_that_power_factor_per_cm3": {"300 K": 9e+20, "600 K": 1e+21, "900 K": 1e+21}, "seebeck_coefficient_at_that_power_factor_microvolt_per_K": {"300 K": 155, "600 K": 219, "900 K": 252}, "gap_of_these_bands_eV": 4.54}, "ground_state": {"method": "r²SCAN", "program": "dft", "energy_above_hull_meV_per_atom": 16, "magnetic_order": "none"}, "notes_on_the_results": {"notes": ["The bands are r²SCAN's, corrected by a fit to HSE06's own levels at 72 k-points. Near the edges the fit misses a point that is left out of it by about 1 meV, on average.", "The bands have a gap of 4.54 eV, against a gap of 2.99 eV in r²SCAN with spin–orbit coupling.", "Within 0.3 eV of their top, the valence bands have maxima at the zone-boundary point k = (0, 0, 0.5) (one valley). Here k is in the reciprocal axes of the conventional cell. Valleys with a barrier of under 15 meV between them count as one.", "The highest power factor is sought among the dopings of 10¹⁷ to 10²¹ per cm³ that give the coefficient the carriers' own sign, and leave the Fermi level within 0.5 eV of the gap. At 600 and 900 K it is still rising at one of those limits."]}, "run_times": {"this_property": ["r²SCAN+SOC single point with band energies, 2 runs (4 atoms, 120 k-points): 8 s (bands at 152 k-points) and 8 s (bands at 122 k-points) on 16 vCPUs (AMD EPYC).", "r²SCAN+SOC single point with band energies (4 atoms, 120 k-points, bands at 24 k-points): 10 s on 4 vCPUs (AMD EPYC).", "Gaussian-process model of a hybrid's correction to the bands, 3 runs: 1 s each on 4 vCPUs (Intel Xeon), summing to 3 s.", "HSE06+SOC single point with band energies, 2 runs (4 atoms, 75 k-points, light settings): 19 s (bands at 20 k-points) and 22 s (bands at 28 k-points) on 16 vCPUs (AMD EPYC).", "BoltzTraP2, band interpolation and Boltzmann transport (4 atoms, 6 bands, 234 irreducible k-points): 6 s on 4 vCPUs (Intel Xeon).", "BoltzTraP2, band interpolation and search for valleys (4 atoms, 6 bands, 234 irreducible k-points): 2 s on 4 vCPUs (Intel Xeon).", "Together these used 17 vCPU-minutes."]}}